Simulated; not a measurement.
{"formula": "PrRhGe3", "space_group": "I4mm", "property": "surface energy and work function", "of": {"face": "(1 0 1)", "terminations": ["Pr, with Ge at 0.96 Å beneath it as cut", "Ge, with Ge at 0.64 Å and Rh at 1.61 Å beneath it as cut"]}, "method": {"name": "r²SCAN on a slab", "program": "our DFT code", "known_error": "In our r²SCAN tests, work functions were 0.2 eV too low on average and up to 0.7 (37 faces of 16 crystals), and five elements' mean surface energies within 21% of measurement; compounds' are untested."}, "notes": ["The surface stress is rough: in our test on one face of a metal, it went from 0.8 to 1.9 N/m with the mesh and the thickness.", "The cut breaks 24.7 Pr–Ge (3.22 to 3.44 Å), 8.2 Pr–Rh (3.51 Å), 4.1 Ge–Ge (2.72 Å) and 4.1 Rh–Ge (2.44 Å) bonds per nm², for the two new faces together.", "The slab's two sides differ, so its energy and stress are their means, and any pair of numbers is in the order of the terminations.", "The slab is bare and stoichiometric. A learned potential (PET-OMat) chose its cut and starting positions, from which r²SCAN relaxed it, with its middle held. A reconstruction may have been missed, and no other thickness was tried.", "The remaining notes are on the crystal's structure and ground state.", "Pr is calculated as trivalent, with its 4f electrons held in the core, so their moment and levels are left out. Its PAW file is pslibrary's, regenerated with an added f projector that was set by agreement with VASP."], "structure": {"cell": {"a": 4.418, "c": 10.046}, "sites": [["Pr", "2a", 0, 0, 0], ["Rh", "2a", 0, 0, 0.3404], ["Ge", "2a", 0, 0, 0.579], ["Ge", "4b", 0, 0.5, 0.2377]], "relaxed_in": "r²SCAN", "starting_structure": "a calculated one from the Materials Project", "slab": {"atoms": 20, "thickness_A": 16.2, "surface_cell": {"a": 4.42, "b": 5.92, "gamma": 111.9}}}, "values": {"mean_surface_energy_J_per_m2": 1.15, "work_function_eV": [2.49, 4.74], "mean_tensile_surface_stress_averaged_over_directions_N_per_m": 1.5, "outer_atoms_move_out_from_slab_middle_A": [{"Pr": -0.35}, {"Ge": 0.0}]}, "ground_state": {"method": "r²SCAN", "program": "our DFT code", "energy_above_hull_meV_per_atom": 0, "magnetic_order_without_4f_moments": "none"}, "notes_on_the_results": {"notes": ["Another cut of this face gives 1.14 J/m², as the mean of its two sides."]}, "run_times": {"this_property": ["The learned potential PET-OMat, first guess at the structure, which DFT may not use (5 atoms): 8 s on 4 vCPUs (Intel Xeon).", "The learned potential PET-OMat, screening and relaxations of candidate slabs, 3 runs (at most 112 atoms): from 31 s (1 face) to 2.4 min (12 faces) on 16 vCPUs, summing to 3.7 min.", "Our DFT code, r²SCAN relaxation in a fixed cell (30 atoms, 36 k-points, cell with vacuum, 5 steps): 2.6 min on 4 vCPUs (Intel Xeon 6975P-C).", "Our DFT code, r²SCAN single point, 3 runs: from 60 s (5 atoms, 2,340 k-points) to 3.0 min (30 atoms, 78 k-points, cell with vacuum) on 4 vCPUs (Intel Xeon), summing to 5.3 min.", "Our DFT code, r²SCAN relaxation in a fixed cell, 3 runs (cell with vacuum): from 23 s (15 atoms, 81 k-points, 6 steps) to 2.4 min (40 atoms, 35 k-points, 5 steps) on 16 vCPUs (AMD EPYC), summing to 3.6 min.", "Our DFT code, r²SCAN single point, 2 runs: 15 s (5 atoms, 13×13×13 k-mesh) and 42 s (15 atoms, 169 k-points, cell with vacuum) on 4 vCPUs (AMD EPYC).", "Our DFT code, r²SCAN single point, 3 runs: from 40 s (20 atoms, 169 k-points, cell with vacuum) to 2.1 min (40 atoms, 70 k-points, cell with vacuum) on 16 vCPUs (AMD EPYC), summing to 3.7 min.", "Together these used 3.5 vCPU-hours.", "These runs were for 4 cuts of its faces together."]}}